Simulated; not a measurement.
{"formula": "LiAl(CN2)2", "space_group": "Pbcn", "property": "effective masses", "method": {"name": "r²SCAN without spin–orbit coupling or phonons, as the bare bands' conductivity masses, averaged over each edge's carriers at 300 K", "program": "The DFT code and BoltzTraP2 26.3.1", "known_error": "In our tests against HSE06 with spin–orbit coupling, r²SCAN's mean masses were 8% off for the electrons of 12 semiconductors and 13% off for the holes of nine, which were mostly too light."}, "notes": ["A carrier's mass is the harmonic mean over directions.", "The distance to the next band is the least at one k-point, among the states within 0.1 eV of the edge.", "Coordinates of k are in the reciprocal axes of the conventional cell.", "The remaining notes are on the crystal's structure and ground state.", "The gap in r²SCAN is typically 20 to 30% too narrow, by our tests."], "structure": {"cell": {"a": 9.17, "b": 6.406, "c": 5.381}, "sites": [["Li", "4c", 0, 0.1177, 0.25], ["Al", "4c", 0, 0.6216, 0.25], ["C", "8d", 0.2464, 0.3697, 0.088], ["N", "8d", 0.1138, 0.3986, 0.0659], ["N", "8d", 0.1238, 0.1549, 0.6081]], "relaxed_in": "r²SCAN", "starting_structure": "a calculated one from the Materials Project"}, "values": {"electron_mass_mₑ": 0.86, "electron_masses_by_direction_mₑ": {"along a": 0.45, "along b": 1.0, "along c": 3.6}, "electron_density_of_states_mass_mₑ": 1.8, "effective_density_of_conduction_states_at_300_K_per_cm3": 6e+19, "conduction_bottom_at": "near k = (0, 0, 0.32)", "distance_to_the_next_conduction_band_eV": 0.0, "hole_mass_mₑ": 2.4, "hole_masses_by_direction_mₑ": {"along b": 1.8, "along a": 2.7, "along c": 3.4}, "hole_density_of_states_mass_mₑ": 5.1, "effective_density_of_valence_states_at_300_K_per_cm3": 2.9e+20, "valence_top_at": "near k = (0, 0, 0.17)", "distance_to_the_next_valence_band_eV": 0.0}, "ground_state": {"method": "r²SCAN", "program": "dft", "energy_above_hull_meV_per_atom": 0, "magnetic_order": "none"}, "run_times": {"this_property": ["r²SCAN single point with band energies, 6 runs (32 atoms, 36 k-points): from 6 s (bands at 42 k-points) to 22 s (bands at 320 k-points) on 16 vCPUs (AMD EPYC), summing to 94 s.", "r²SCAN single point with band energies (32 atoms, 36 k-points, bands at 1 k-point): 11 s on 4 vCPUs (AMD EPYC).", "BoltzTraP2, band interpolation and Boltzmann transport (32 atoms, 8 bands, 601 irreducible k-points): 13 s on 4 vCPUs (AMD EPYC).", "Together these used 27 vCPU-minutes."]}}